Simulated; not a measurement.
{"formula": "CoZr6Br15", "space_group": "Im-3m", "property": "refractive index and optical absorption", "method": {"name": "r²SCAN+rVV10 by independent particles, moved to HSE06's gap, without excitons, local fields, phonons or spin–orbit coupling", "program": "dft", "known_error": "In our tests on 54 crystals with direct gaps over 1.2 eV, it missed the refractive index measured below the gap by 3% on average, while Abbe numbers were about a quarter too high, and absorption near the edge was often only half the measured."}, "notes": ["The onsets share the error of HSE06's gap. In our tests on eight compounds of Cr, Fe, Co or Ni without moments, HSE06's gap was always wider than the measured one, by 0.5 to 2.3 eV, about as much as it lay above plain r²SCAN's.", "The remaining notes are on the crystal's structure and ground state.", "The gap of a halide in r²SCAN+rVV10 is typically 25 to 35% too narrow, by our tests."], "caution": "Some of these results are doubtful; see the notes after them.", "values": {"refractive_index_at_long_wavelengths": 2.48, "electronic_permittivity": 6.17, "refractive_index_at_589_nm": 2.79, "abbe_number": null, "onset_of_direct_absorption_at_1_per_μm_eV": 1.69, "onset_above_band_gap_eV": 0.0, "onset_of_direct_absorption_at_10_per_μm_eV": 1.98, "direct_absorption_at_589_nm_per_μm": 17, "efficiency_of_an_ideal_solar_cell_0.5_μm_thick_by_direct_absorption_percent": 28.3}, "structure": {"cell": {"a": 10.667}, "sites": [["Co", "2a", 0, 0, 0], ["Zr", "12e", 0.2324, 0, 0], ["Br", "6b", 0, 0.5, 0.5], ["Br", "24h", 0, 0.2506, 0.2506]], "relaxed_in": "r²SCAN+rVV10", "starting_structure": "a guess, made by putting other elements into another crystal's structure, and relaxing or resizing it with learned potentials"}, "ground_state": {"method": "r²SCAN+rVV10", "program": "dft", "energy_above_hull_meV_per_atom": 0, "magnetic_order": "none"}, "notes_on_the_results": {"notes": ["Every transition is moved up by 0.48 eV, which makes the least direct gap 1.69 eV, as in HSE06. That is also its band gap.", "The transition across r²SCAN+rVV10's least direct gap, at Γ, is weak: its Kane energy 2|p|²/m is 0.52 eV, as a mean over polarisations. Several states lie at each end, and the Kane energy is summed over those at one end. The first transition at that point whose mean Kane energy is 1 eV or more lies 1.98 eV higher.", "Up to 9 eV, the mean ε₂, smoothed by 0.1 eV, has 5 peaks, of which the lowest in energy and the most prominent are 4.2 at 2.2 eV, 10 at 4.8 eV, 4.6 at 6.4 eV and 5.3 at 8.0 eV.", "Light of 589 nm lies above the direct gap, so the index there is the real part of a complex one, which we haven't tested and which can change fast with the wavelength. The index doesn't rise from 656 nm to 486, where it is 2.98 and 2.17, so it has no Abbe number.", "Sunlight (AM1.5G) offers 22.7 mA/cm² above the band gap of 1.69 eV, of which a film 500 nm thick on a mirror, with no reflection at its front, absorbs 22.1. With only the radiative loss of a perfect absorber with that gap, a film's efficiency would be 28.3%.", "If this gap lies between the filled and the empty d levels of Co, HSE06 may overstate it, since in pyrite it sets such levels over 1 eV farther apart than GW does (Zhang and Jiang, 2021, Front. Chem. 9, 747972). The onsets would then be too high, and the index too low."]}, "run_times": {"this_property": ["HSE06 single point with band energies (22 atoms, 3×3×3 k-mesh, bands at 3 k-points): 56 s on 16 vCPUs (Intel Xeon).", "r²SCAN+rVV10 single point with independent-particle optics (22 atoms, 3×3×3 k-mesh, 240 bands, k·p interpolation between the k-points): 78 s on 4 vCPUs (Intel Xeon).", "r²SCAN+rVV10 single point with independent-particle optics (22 atoms, 3×3×3 k-mesh, 1 k-point for the optics, 69 empty bands): 54 s on 4 vCPUs (Intel Xeon).", "Together these used 24 vCPU-minutes."]}}